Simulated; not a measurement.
{"formula": "AuNb2Te4", "space_group": "C2/m", "property": "Mössbauer parameters", "of": {"nucleus": "197Au"}, "method": {"name": "r²SCAN+rVV10", "program": "our DFT code", "known_error": "Those of linear gold(I) were 11 to 38% too small, and those of square-planar gold(III) up to 1.9 mm/s off, most of all where the measured one is near zero."}, "notes": ["Spin–orbit coupling is left out, which can move the gradients at and beside Au and Te. In our tests it moved some heavy elements' by next to nothing, and Bi's in Bi₂Se₃ by over half."], "structure": {"cell": {"a": 15.379, "b": 3.701, "c": 6.757, "beta": 115.57}, "sites": [["Au", "2a", 0, 0, 0], ["Nb", "4i", 0.2548, 0, 0.1809], ["Te", "4i", 0.1021, 0, 0.7561], ["Te", "4i", 0.3495, 0, 0.6738]], "relaxed_in": "r²SCAN+rVV10", "starting_structure": "a calculated one from the Alexandria database"}, "values": {"sites": {"Au": {"isomer_shift_mm_per_s": null, "quadrupole_splitting_mm_per_s": -1.28, "Vzz_1e21_V_per_m2": -11.5, "asymmetry": 0.55, "Vzz_axis": "towards a neighbouring Te"}}}, "ground_state": {"method": "r²SCAN+rVV10", "program": "our DFT code", "energy_above_hull_meV_per_atom": 96, "magnetic_order": "none"}, "repeats": [{"of": "a Mössbauer calculation", "report": ["Where the record gives no value, any figure that this repeat has for it isn't a value either.", "Mössbauer parameters of ¹⁹⁷Au, by VASP in r²SCAN+rVV10, for the crystal at rest and without moments. Every atom is held where it was in our DFT code's calculation of the quadrupole splitting.", "Au: quadrupole splitting −1.78 mm/s, from Vzz = −16.0 towards a neighbouring Te and η = 0.53.", "The isomer shift isn't repeated, since VASP gives no density at a nucleus.", "Vzz is in 10²¹ V/m², and the splitting is for Q = +547 mb.", "Spin–orbit coupling is left out, which can move the gradients at and beside Au and Te.", "The number of sites follows from the structure, which the repeat holds, so it isn't checked.", "In our repeats of about 150 crystals, VASP's gradients of over 10²¹ V/m² at Os to Hg differed in size from those of our DFT code by a median 19%, and were the larger four times in five."]}], "notes_on_the_results": {"notes": ["The parameters are for atoms at rest. Velocities are for the γ ray of 77.3 keV. The splitting has the sign of eQVzz, for the ground level's tabulated quadrupole moment Q of +547 mb (Stone, IAEA, INDC(NDS)-0833, 2021).", "At Au the isomer shift comes out as −0.86 mm/s.", "By Löwdin's projections in our DFT code, Au's d orbitals hold 9.72 electrons, and dxy + dx²−y² − (dxz + dyz)/2 − dz² is +0.07, with z along the axis of Vzz. These counts move charge from anions to cations, so they compare only between sites with like neighbours, and to about 0.03 electron. A positive imbalance makes Vzz more positive, but uneven p orbitals, which aren't counted, often outweigh it.", "The isomer shift is against a source in Pt, from the density at the nucleus by a straight line that is fitted to the measured shifts of 12 sites. It misses those by nearly a fifth of their range, so the shift isn't given as a value."]}, "run_times": {"this_property": ["Our DFT code, r²SCAN+rVV10 single point with electric field gradients (7 atoms, 2,160 k-points): 2.4 min on 16 vCPUs (Intel Xeon).", "Our DFT code, r²SCAN+rVV10 single point with electric field gradients on a coarser k-mesh as a check (7 atoms, 1,080 k-points): 63 s on 4 vCPUs (Intel Xeon).", "Our DFT code, r²SCAN+rVV10 single point (7 atoms, 512 k-points): 15 s on 16 vCPUs (AMD EPYC).", "Together these used 47 vCPU-minutes."]}}